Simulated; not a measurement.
{"step": "CCCHO* → HCO* + C2*", "face": "Mo(111)", "about": "Part of a network of reactions for the thermal atomic layer deposition of Mo on itself. The slab was cut from the crystal at rev-vdW-DF2's lattice (a = 3.149 Å), and is 9.7 Å thick, with its lowest 50% of atoms held. In rev-vdW-DF2 its surface energy is 8% above that of the lowest face that was tried, (110). In rev-vdW-DF2's tests of this slab with Cl, CO and an adatom, a finer k-mesh than the energies' moved an energy of adsorption by up to 0.03 eV (1.5%), a wider cell (where the site was the same) by 0.010 eV (0.6%), and more held layers by 0.06 eV (3.7%), where the percentages are of those energies' mean size.", "method": "Plane-wave PAW DFT in our DFT code. rev-vdW-DF2 made the structures and vibrations, from starts that learned potentials proposed, and r²SCAN+rVV10, optB88-vdW and RPBE are single points on those structures. optB88-vdW is close kin to rev-vdW-DF2, so their agreement shows little, and RPBE has no dispersion, so it binds large fragments too weakly. A star marks what is adsorbed. Each fragment is alone in its cell on a clean face, where a film that grows is crowded and rough. Energies are electronic, with no zero-point energy unless they say so. The slab is Mo84, with its lowest 42 atoms held, in a cell of 1.20 nm² by 25 Å, with a dipole correction. Its k-mesh is 2×2 shifted for structures and 3×3 shifted for energies, which are extrapolated from a Gaussian smearing of 0.2 eV. Each energy had a search for lower electronic states. rev-vdW-DF2's also tested for a magnet, and the other methods have spin only where it found one. Wavenumbers are with the slab held still, so by the reduced mass the stretch of a bond to one of its atoms is too low, by up to about half where that atom is much the lighter. Reactants and products are each at their lowest found, and apart, from runs that aren't among those timed here. Atoms count as bonded within 1.22 times the sum of their covalent radii plus 0.1 Å, and hollows of different stacking aren't told apart.", "search": "The learned potential PET-MAD began 18 scans and 40 guesses with the bonds half made, and refined the lowest, which it also tried at 24 other places. Another learned potential climbed from 32 copies of the lowest tops. DFT tried 1 of the lowest paths, and a lower one may exist. Moves between sites and conformers are taken to be faster than the step. One calculator jumped between all these structures, which is the likely cause of any warning on its trajectory's energy.", "known_errors": ["Against 15 barriers of small molecules on Ru, Rh, Ir and NiAl, derived from measurements (three are those of functionals that match molecular beams, one of them RPBE), the mean absolute error was 0.41 eV (46% of the mean size) in rev-vdW-DF2, 0.50 (55%) in r²SCAN+rVV10, 0.35 (39%) in optB88-vdW and 0.16 (18%) in RPBE. On average rev-vdW-DF2 put the 7 from the gas 0.56 eV (77%) too low, the 5 splittings on the surface 0.29 eV (31%) too low and the 3 recombinations 0.28 eV (22%) too high. In rev-vdW-DF2, 29 differences between them of over 0.2 eV (0.87 on average) were 58% off, and 86% had the right sign. So rev-vdW-DF2 missed our pass mark (0.2 eV and 25%, with differences under 50% off and 85% right in sign). RPBE met it. Trends between faces are barely tested. No measured case had a halogen, a precursor or a large ligand, or was on Mo or a silicide.", "A random 162 steps were searched again on PET-MAD alone, about three times as hard and from another seed. In rev-vdW-DF2 its top was over 0.1 eV lower (about 14% of a typical barrier) in 24, and that much higher in 11. Only 10 of the lower ones were converged saddles that lead to the products, and those were at most 0.5 eV lower.", "As a test of the program alone, VASP made r²SCAN+rVV10 single points on the same structures for 1099 steps of smaller fragments without spin. Its barriers differed from our DFT code's by a mean 0.004 eV (0.6% of their mean size), and by at most 0.03."], "outcome": "The top is a saddle that was converged on DFT's forces, with a negative curvature along its mode. DFT relaxations from its two sides gave the structures before and after it. Those could stop at 0.05 eV/Å, so either may be a shelf and no true minimum.", "top_above_the_reactants_eV": {"rev-vdW-DF2": 0.36, "r²SCAN+rVV10": 0.35, "optB88-vdW": 0.36, "RPBE": 0.34, "range": "0.02 eV, 6% of their mean size (0.01 eV without RPBE)"}, "reaction_energy_eV": {"rev-vdW-DF2": 0.1, "r²SCAN+rVV10": 0.09, "optB88-vdW": 0.09, "RPBE": -0.03, "range": "0.13 eV, of values near zero (0.01 eV without RPBE)", "signs": "too near zero to tell"}, "rates": {"about": "By transition-state theory, at kT/h over the highest in free energy of the top and the two sides, with no tunnelling, diffusion or count of equivalent paths. Where two fragments meet, a constant is per site, and is to be multiplied by both coverages. The adsorbate's atoms vibrate harmonically on a rigid slab, with imaginary modes and those under 50 cm⁻¹ raised to that, which understates the entropy of what is loosely bound.", "°C": [200, 300, 400], "forward": {"rev-vdW-DF2_zero_point_change_to_the_top_eV": -0.05, "rev-vdW-DF2_prefactor_over_the_top_at_300_°C_per_s": "8.6e+12", "log10_rate_constant_per_s": {"rev-vdW-DF2": [9.6, 10.2, 10.6], "r²SCAN+rVV10": [9.6, 10.3, 10.7], "optB88-vdW": [9.6, 10.2, 10.6], "RPBE": [9.8, 10.4, 10.8], "range": [0.2, 0.2, 0.2], "range_without_RPBE": [0.0, 0.1, 0.1]}}, "backward": {"rev-vdW-DF2_zero_point_change_to_the_top_eV": 0.05, "rev-vdW-DF2_prefactor_over_the_top_at_300_°C_per_s": "1.6e+12", "log10_rate_constant_per_s": {"rev-vdW-DF2": [8.9, 9.4, 9.8], "r²SCAN+rVV10": [8.9, 9.5, 9.9], "optB88-vdW": [8.8, 9.4, 9.8], "RPBE": [7.7, 8.5, 9.0], "range": [1.2, 1.0, 0.9], "range_without_RPBE": [0.1, 0.1, 0.1]}}}, "in_rev-vdW-DF2": {"apart": {"CCCHO*": "C to 4 Mo (×2); C to 1 Mo; O to 2 Mo", "HCO*": "C to 3 Mo; H to 1 Mo; O to 1 Mo", "C2*": "C to 4 Mo (×2)"}, "along_the_path": {"before": {"eV_against_the_top_on_the_structures_mesh": -0.36, "parting_C2–C3_Å": 1.49, "bonded": "C to 4 Mo (×2); C to 1 Mo; O to 2 Mo"}, "top": {"eV_against_the_top_on_the_structures_mesh": 0.0, "parting_C2–C3_Å": 2.02, "bonded": "C to 4 Mo (×2); C to 2 Mo; O to 2 Mo"}, "after": {"eV_against_the_top_on_the_structures_mesh": -0.3, "parting_C2–C3_Å": 2.74, "bonded": "C to 4 Mo (×2); C to 2 Mo; O to 2 Mo"}}, "at_the_top": {"bonds_to_the_slab_Å": {"C1–Mo(s)": [2.13, 2.18, 2.21, 2.23], "C2–Mo(s)": [2.19, 2.23, 2.3, 2.35], "C3–Mo(s)": [2.06, 2.63], "O5–Mo(s)": [2.17, 2.17]}, "own_bonds_Å": {"C1–C2": 1.42, "C3–H4": 1.11, "C3–O5": 1.35}, "bader_charge_e": -2.39, "bader_charges_e": {"C1": -0.86, "C2": -0.72, "C3": 0.28, "H4": 0.05, "O5": -1.13}, "work_function_eV": {"clean": 4.27, "with_it": 4.24}, "d_band_centre_of_the_bonded_atoms_when_clean_eV": -0.17, "largest_move_of_a_slab_atom_Å": 0.16, "wavenumbers_cm-1": "215i 258 264 353 418 419 445 477 496 559 791 1035 1111 1212 2876", "structure_Å": "C1 0.00 0.00 0.46; C2 0.06 1.42 0.58; C3 -1.67 1.77 1.56; H4 -1.39 1.88 2.63; O5 -2.43 0.68 1.33; Mo(s) -0.42 0.87 -1.52; Mo(s) 0.52 -1.72 -0.68; Mo(s) -1.95 -1.02 0.09; Mo(s) 2.11 0.39 0.05; Mo(s) 1.37 2.85 -0.66; Mo(s) -1.18 3.15 0.11; Mo(s) -3.02 1.33 -0.65"}}, "run_times": ["a search for a fragment's poses with the learned potential PET-MAD (89 atoms): 378 s on 16 vCPUs (AMD EPYC).", "a search for a step's saddles with the learned potential PET-MAD (89 atoms): 426 s on 16 vCPUs (AMD EPYC).", "rev-vdW-DF2 search for a saddle and its ends in our DFT code, with the learned potential PET-MAD choosing the steps (89 atoms): 528 s on 16 vCPUs (Intel Xeon).", "rev-vdW-DF2 relaxation of a slab in our DFT code (84 atoms): 71 s on 16 vCPUs (Intel Xeon).", "rev-vdW-DF2 single point on a slab in our DFT code, with a search for lower electronic states, 3 runs (84 to 89 atoms): 55 to 929 s each on 16 vCPUs (AMD EPYC, Intel Xeon).", "r²SCAN+rVV10 single point on a slab in our DFT code, with a search for lower electronic states, 2 runs (84 to 89 atoms): 183 to 439 s each on 16 vCPUs (AMD EPYC, Intel Xeon).", "optB88-vdW single point on a slab in our DFT code, with a search for lower electronic states, 2 runs (84 to 89 atoms): 81 to 176 s each on 16 vCPUs (Intel Xeon).", "RPBE single point on a slab in our DFT code, with a search for lower electronic states, 2 runs (84 to 89 atoms): 60 to 168 s each on 16 vCPUs (AMD EPYC, Intel Xeon).", "searches for saddles and their ends with a learned potential, and not DFT (89 atoms): 24 s on one shared H100.", "rev-vdW-DF2 force constants of an adsorbate by finite differences in our DFT code (89 atoms): 1,170 s on 16 vCPUs (Intel Xeon)."]}